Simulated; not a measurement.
{"formula": "Nd3MoO7", "space_group": "P2_12_12_1", "property": "band gap", "method": {"name": "HSE06, without phonons or spin–orbit coupling", "program": "our DFT code", "known_error": "In our one test on a magnet of a 4d or 5d metal HSE06's gap was about 2 eV wider than the measured one, and in 44 magnetic insulators of 3d metals it missed by 0.7 eV on average."}, "notes": ["HSE06's band edges were sought on its k-mesh, at points where the ground state's bands lie at or near their edges, and where its own levels pointed to a narrower gap. So a place that symmetry doesn't fix is usually taken from those bands, and is only rough.", "Real 4f levels can lie within the gap, and absorb light below it.", "An atomic sphere holds only a third to three quarters of a 4d or 5d ion's spin.", "Coordinates of k are in the reciprocal axes of the conventional cell.", "The remaining notes are on the crystal's structure and ground state.", "Nd is calculated as trivalent, with its 4f electrons held in the core, so their moment and levels are left out. Its PAW file is pslibrary's, regenerated with an added f projector that was set by agreement with VASP.", "The gap in r²SCAN+U may be too narrow, but a U on Mo or W can also open a gap in a crystal that is really a metal.", "r²SCAN+U can choose the wrong magnetic order, or give one to a crystal that really has none.", "A U can give moments to a compound with one d electron that really has none, as it does the metal SrVO₃, and VO₂, whose ions really pair."], "caution": "Some of these results are doubtful; see the notes after them.", "values": {"band_gap_eV": 1.98, "gap_type": "indirect", "valence_top_at": "near k = (0.5, 0.33, 0.39)", "conduction_bottom_at": "Γ", "least_direct_gap_eV": 2.15, "least_direct_gap_at": "zone-boundary point k = (0, 0, 0.5)", "sizes_of_the_largest_moments_within_atomic_spheres_μB": {"Mo": 0.47}}, "structure": {"cell": {"a": 7.596, "b": 7.631, "c": 10.868}, "sites": [["Nd", "4a", 0.0047, 0.0414, 0.2838], ["Nd", "4a", 0.0037, 0.5559, 0.7703], ["Nd", "4a", 0.237, 0.2096, 0.0048], ["Mo", "4a", 0.2497, 0.2541, 0.4996], ["O", "4a", 0.001, 0.2876, 0.8676], ["O", "4a", 0.005, 0.6656, 0.9938], ["O", "4a", 0.0153, 0.7555, 0.3673], ["O", "4a", 0.196, 0.3752, 0.3572], ["O", "4a", 0.2157, 0.4392, 0.6229], ["O", "4a", 0.2135, 0.9273, 0.1226], ["O", "4a", 0.2106, 0.9604, 0.8778]], "relaxed_in": "r²SCAN+U (U = 2.7 eV on Mo)", "starting_structure": "a calculated one from the Materials Project"}, "ground_state": {"method": "r²SCAN+U", "program": "our DFT code", "energy_above_hull_meV_per_atom": 0, "band_gap_eV": 1.68, "magnetic_order_without_4f_moments": "antiferromagnetic"}, "notes_on_the_results": {"notes": ["HSE06 can hold up moments and open a false gap in a compound of a 4d or 5d metal that is really a metal, as many ruthenates and molybdates are."]}, "run_times": {"this_property": ["Our DFT code, HSE06 single point with band energies, 2 runs (44 atoms, 18 k-points, bands at 7 k-points, spin-polarised): 26 to 28 min each on 32 vCPUs (AMD EPYC).", "Our DFT code, PBEsol+U single point, 2 runs (44 atoms, 4 k-points, spin-polarised): 31 to 43 s each on 4 vCPUs (AMD EPYC).", "Our DFT code, PBEsol+U search for the lowest filling of the orbitals (44 atoms, 4 k-points, spin-polarised, light settings): 5.7 min on 4 vCPUs (AMD EPYC).", "Together these used 29 vCPU-hours."]}}